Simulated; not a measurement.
{"formula": "MgFe2O4", "space_group": "Imma", "property": "the electronic and static permittivities, Born charges and optical vibrations at Γ", "method": {"name": "the dielectric response, starting from the crystal as relaxed in r²SCANh", "program": "our DFT code", "run_in": "r²SCAN, with HSE06's ε∞", "as_run": ["A magnet's response isn't set up here in r²SCANh, so the crystal was relaxed again in r²SCAN. Its cell is then 0.3% larger, and its gap on the k-mesh is 0.75 eV."], "in_general": "Perturbation theory gives the electronic permittivity and, except in most magnets, the Born charges. Where it can't take the ground state's functional, another stands in. Harmonic vibrations give the ions' part. Against measurements, r²SCAN's electronic permittivity was typically 5% off (HSE06's 2%), at worst 31% high or 66% low, and the top frequency 3%. Across 120 crystals, r²SCAN's static permittivity was typically 4% off below 20, and 21% above. Our DFT code gives the electrons' response and force constants. A repeat uses VASP. Our own scripts take slopes where runs give only forces or Berry phases, impose symmetry and sum rules, find the modes, and apply Gonze and Lee's formulas.", "caveats": ["Our DFT code calculated the vibrations at Γ and the Born charges in r²SCAN, from the forces and the Berry phases with atoms moved, for the relaxed crystal, in its magnetic order. Perturbation theory here doesn't take that functional with spin, so the electronic permittivity is HSE06's, on the same structure. In our tests HSE06's electronic permittivity was 5% below the measured one in MnO, and 7 to 25% below PBEsol+U's in four oxides.", "The real crystal is a cubic spinel that is mostly inverse, with Mg and Fe mixed on the octahedral sites. This is an ordered model of the wholly inverse one, in Imma, whose a and b axes lie at 45° to the cube's."]}, "notes": ["A magnet's response isn't set up here in r²SCANh, so the crystal was relaxed again in r²SCAN. Its cell is then 0.3% larger, and its gap on the k-mesh is 0.75 eV.", "Our DFT code calculated the vibrations at Γ and the Born charges in r²SCAN, from the forces and the Berry phases with atoms moved, for the relaxed crystal, in its magnetic order. Perturbation theory here doesn't take that functional with spin, so the electronic permittivity is HSE06's, on the same structure. In our tests HSE06's electronic permittivity was 5% below the measured one in MnO, and 7 to 25% below PBEsol+U's in four oxides."], "values": {"electronic_permittivity": "4.69 (in HSE06, on the structure from r²SCAN)", "static_permittivity": 16.2, "refractive_index": "2.165 (in HSE06, on the structure from r²SCAN)", "birefringence": "0.073 (in HSE06, on the structure from r²SCAN)", "lowest_optical_vibration_at_Γ_in_cm⁻¹": "130 (in r²SCAN)", "highest_vibration_at_Γ_without_the_longitudinal_shift_in_cm⁻¹": "679 (in r²SCAN)", "highest_vibration_at_Γ_with_the_longitudinal_shift_in_cm⁻¹": 744}, "structure": {"cell": {"a": 5.894, "b": 5.907, "c": 8.326}, "sites": [["Mg", "4a", 0, 0, 0], ["Fe", "4c", 0.25, 0.25, 0.25], ["Fe", "4e", 0, 0.25, 0.6197], ["O", "8h", 0, 0.0131, 0.2488], ["O", "8i", 0.2414, 0.25, 0.0121]], "relaxed_in": "r²SCANh", "starting_structure": "a guess, made by putting its elements into the structure of NiFe2O4 from the Materials Project"}, "notes_on_the_results": {"notes": ["Electronic permittivity ε∞, with the ions held: 4.51 along a, 4.72 along b and 4.83 along c, with a mean of 4.69. Well below the gap and above the vibrations, the mean gives a refractive index of 2.165, and the birefringence is 0.073.", "Born charges in e, as means over directions: Mg +2.17 (principal values +1.75, +2.34 and +2.41), Fe1 +4.02 (principal values +3.49, +3.51 and +5.08), Fe2 +3.10 (principal values +2.70, +3.22 and +3.38), O1 −2.47 (principal values −3.45, −2.40 and −1.55), O2 −2.18 (principal values −3.33, −1.83 and −1.38).", "Static permittivity, with the ions free and the cell held: 22.2 along a, 12.3 along b and 14.1 along c, with a mean of 16.2. Of the 11.5 that the ions add to the mean, 2.97 comes from the vibration at 296 cm⁻¹ (kinetic energy 80% O and 16% Fe), 1.83 from that at 143 cm⁻¹ (75% Fe, 14% Mg and 11% O) and 1.43 from that at 374 cm⁻¹ (54% O and 40% Fe). The polar vibrations' mean frequency, weighted by what each adds and taken over inverse squares, is 254 cm⁻¹.", "Optical vibrations at Γ, without the longitudinal shift, run from 130 to 679 cm⁻¹, and number 39. The lowest one's kinetic energy is 88% Fe, and the highest one's 100% O. With the field that a long polar wave brings, the highest frequency in any direction is 744 cm⁻¹, and that vibration's kinetic energy is 76% O and 18% Fe.", "For comparison, the crystal was relaxed again and calculated wholly in PBEsol, with a U of 3.5 eV on Fe. Its volume there is 0.7% larger. That gives a mean electronic permittivity of 6.17 and a static one of 16.1, with the lowest vibration at 135 cm⁻¹."]}, "run_times": {"this_calculation": ["Our DFT code, r²SCAN relaxation (14 atoms, 5×5×5 k-mesh, spin-polarised, 5 steps): 9 s on 16 vCPUs (AMD EPYC).", "Our DFT code, r²SCAN single point, 2 runs (14 atoms, spin-polarised): 7 s (300 k-points) and 9 s (384 k-points) on 16 vCPUs.", "Our DFT code, r²SCAN single point with band energies, 2 runs (14 atoms, 300 k-points, spin-polarised): 9 s (bands at 4 k-points) and 19 s (bands at 154 k-points) on 16 vCPUs (AMD EPYC).", "Our DFT code, r²SCAN finite-difference Γ-point phonons with their ground state (14 atoms, 144 k-points, spin-polarised): 6.9 min on 16 vCPUs (Intel Xeon).", "Our DFT code, r²SCAN single point with Berry-phase polarisation, 16 runs (14 atoms, 7×7×7 k-mesh, spin-polarised): 34 s to 3.3 min each on 16 vCPUs, summing to 24 min.", "Our DFT code, HSE06 single point (14 atoms, 4×4×4 k-mesh, spin-polarised): 25 s on 16 vCPUs (AMD EPYC).", "Our DFT code, HSE06 DFPT permittivity and Born charges with their ground state (14 atoms, 4×4×4 k-mesh, spin-polarised): 5.9 min on 32 vCPUs (AMD EPYC).", "Our DFT code, PBEsol+U single point, 2 runs (14 atoms, spin-polarised): 6 s (4×4×4 k-mesh) and 12 s (300 k-points) on 4 vCPUs (AMD EPYC).", "Our DFT code, PBEsol+U relaxation (14 atoms, 4×4×4 k-mesh, spin-polarised, 5 steps): 10 s on 4 vCPUs (AMD EPYC).", "Our DFT code, PBEsol+U single point with band energies (14 atoms, 300 k-points, bands at 93 k-points, spin-polarised): 9 s on 16 vCPUs (AMD EPYC).", "Our DFT code, PBEsol+U single point with band energies (14 atoms, 300 k-points, bands at 4 k-points, spin-polarised): 12 s on 4 vCPUs (AMD EPYC).", "Our DFT code, PBEsol+U DFPT Γ-point phonons, permittivity and Born charges with their ground state (14 atoms, 5×5×5 k-mesh, 6×6×6 k-mesh for the field's response in a reduced basis, spin-polarised): 9.1 min on 16 vCPUs (Intel Xeon).", "Together these used 14 vCPU-hours."]}}